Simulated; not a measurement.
{"formula": "ZnSnO3", "space_group": "R3c", "property": "point defect", "of": {"defect": "N on O's site"}, "method": {"name": "HSE06 supercell at one k-point, with the atoms held where r²SCAN left them after a search in PBEsol, and corrected for its size", "program": "VASP 6.6.1, with our DFT code for the band gap and the permittivities, and pydefect 0.10.1 for the correction", "known_error": "Only two deep acceptors' levels were checked, which were 0.06 and 0.13 eV deeper than measured."}, "notes": ["Charges from +1 to −1 were calculated, in a supercell of 80 atoms whose images lie 10.5 Å apart. There, at one mean-value k-point, away from Γ, VASP relaxed eight defect structures with PBEsol, and then, with r²SCAN, the best at each charge that the defect held. A relaxation stops, often at its first step in the second functional, once it is predicted to gain under 4 meV more in the first or 8 meV in the second, and that gain is counted. One that runs out of steps may have up to 50 meV left. The size correction (after Kumagai and Oba) uses a static permittivity of 13 to 22 by axis.", "VASP then ran HSE06 on three of the defect's structures and on the perfect cell, with the atoms held. Those are the states that were stable in r²SCAN or might become so, and the hybrid hasn't tested any other charge. The valence-band top is the perfect cell's highest level, moved by r²SCAN's step from its k-point to the true top, and the gap of 3.1 eV is HSE06's by our DFT code. These values leave out spin–orbit coupling, which hardly changes the ground state's gap.", "Each charge's spin was chosen in PBEsol, at a k-point that splits degenerate levels, so a higher one may be the true one. Only the nearest neighbours are listed, so longer bonds may be left out.", "The remaining notes are on the crystal's structure and ground state.", "The gap of an oxide of Zn, Cd, In or tetravalent Sn in r²SCAN is often half the real one."], "caution": "Some of these results are doubtful; see the notes after them.", "values": {"host_band_gap_eV": 3.14, "stable_charges": [1, 0, -1], "transition_levels": [{"charges": "+1/0", "above_valence_band_eV": 0.79, "below_conduction_band_eV": 2.35}, {"charges": "0/-1", "above_valence_band_eV": 2.16, "below_conduction_band_eV": 0.99}]}, "structure": {"cell": {"a": 5.27, "c": 14.02}, "sites": [["Zn", "6a", 0, 0, 0], ["Sn", "6a", 0, 0, 0.2179], ["O", "18b", 0.0358, 0.3569, 0.2876]], "relaxed_in": "r²SCAN", "starting_structure": "a calculated one from the Materials Project"}, "ground_state": {"method": "r²SCAN", "program": "our DFT code", "energy_above_hull_meV_per_atom": 32, "magnetic_order": "none"}, "notes_on_the_results": {"notes": ["As the Fermi level rises through the gap, the defect's charge goes from +1 to 0, then −1. (+1/0) lies 0.79 eV above the valence-band top and 2.35 eV below the conduction-band bottom. (0/−1) lies 2.16 eV above the valence-band top and 0.99 eV below the conduction-band bottom.", "Counting from the valence-band top, the study from r²SCAN's energies, in the same gap, has (+1/0) at 1.13 eV; (0/−1) at 2.30 eV.", "At a charge of −1, it has 2 Zn at 1.93 to 2.11 Å and 2 Sn at 2.02 to 2.07 Å, where O had 2 Zn at 1.99 to 2.33 Å and 2 Sn at 2.04 to 2.10 Å. At a charge of 0, with one unpaired electron and 76% of the atoms' spin on one N, it has 2 Zn at 1.95 to 2.39 Å and 2 Sn at 2.10 to 2.14 Å, where O had 2 Zn at 1.99 to 2.33 Å and 2 Sn at 2.04 to 2.10 Å. At a charge of +1, with two unpaired electrons and 64% of the atoms' spin on one N, it has 2 Zn at 2.03 to 2.37 Å and 2 Sn at 2.16 to 2.22 Å, where O had 2 Zn at 1.99 to 2.33 Å and 2 Sn at 2.04 to 2.10 Å.", "HSE06 often makes so wide a gap too narrow, by a few tenths of an eV or, in the widest, by over 2 eV, so levels may lie further from one edge or both than is given, and one just inside the true gap may be missed.", "The remaining notes are on the crystal's structure and ground state.", "Only estimates put some other structures of this formula higher, so one may still be lower. They rest partly on a stored DFT result in VASP's r²SCAN+rVV10, shifted by a fit to the scale of our DFT code's r²SCAN, and partly on a structure that a learned potential relaxed, and DFT didn't."]}, "run_times": {"this_property": ["Our DFT code, r²SCAN single point (10 atoms, 108 k-points): 4 s on 4 vCPUs (AMD EPYC).", "Our DFT code, HSE06 single point (10 atoms, 108 k-points): 14 s on 16 vCPUs (Intel Xeon).", "Our DFT code, r²SCAN single point with band energies (10 atoms, 196 k-points, bands at 4 k-points): 5 s on 4 vCPUs (AMD EPYC).", "Our DFT code, r²SCAN DFPT Γ-point phonons, permittivity and Born charges with their ground state (10 atoms, 5×5×5 k-mesh, further k-points of its own for the field's response): 28 s on 16 vCPUs (AMD EPYC).", "pydefect, finite-size charge corrections, 9 runs: 2 s each on 4 vCPUs, summing to 18 s.", "Its runs, timed or not, include those on the perfect crystal, and the semilocal search for the defect's structures."]}}